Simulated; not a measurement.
{"formula": "Sb2Se3", "space_group": "Pnma", "property": "self-trapping of a carrier as a small polaron", "of": {"carrier": "electron"}, "method": {"name": "r²SCAN+rVV10 supercell at one k-point, searched from several distortions in PBEsol, with the carrier's self-interaction avoided by taking its energy from an orbital of the distorted, neutral cell and its forces from a run with a twentieth of it", "program": "VASP 6.6.1, with our DFT code for the permittivities", "known_error": "In 34 cases in oxides and halides, of which only three were free holes, it agreed with measurement on whether a carrier traps itself."}, "notes": ["A starting distortion around a single atom was calculated for Sb, and for no other element.", "Only a few of the crystal's bonds and sites were distorted, so a trap elsewhere isn't ruled out.", "The values leave out spin–orbit coupling.", "The remaining notes are on the crystal's structure and ground state.", "Without spin–orbit coupling, a narrow gap in r²SCAN+rVV10 of a compound of Sb, Te, Hg or Tl can be too wide as well as too narrow."], "structure": {"cell": {"a": 12.011, "b": 3.989, "c": 11.603}, "sites": [["Sb", "4c", 0.0302, 0.25, 0.1709], ["Sb", "4c", 0.3552, 0.25, 0.9615], ["Se", "4c", 0.0531, 0.25, 0.6287], ["Se", "4c", 0.2104, 0.25, 0.306], ["Se", "4c", 0.3721, 0.25, 0.5542]], "relaxed_in": "r²SCAN+rVV10", "starting_structure": "a measured one from the Crystallography Open Database"}, "values": {"trapping_energy_eV": 0.0}, "ground_state": {"method": "r²SCAN+rVV10", "program": "our DFT code", "energy_above_hull_meV_per_atom": 0, "magnetic_order": "none"}, "notes_on_the_results": {"notes": ["The supercell has 60 atoms, and its images lie 11.6 Å apart. In that cell, at one mean-value k-point, away from Γ, VASP relaxed four starting distortions with PBEsol, in which none bound the electron, and then the likeliest of them with r²SCAN+rVV10. In r²SCAN+rVV10, at that k-point, the undistorted cell's lowest empty orbital is 56% on Sb and 44% on Se, counting only what lies within spheres about the atoms, which would miss much of it if it is s-like.", "No self-trapped electron was found. From the likeliest starting structure it spread too far to count as localised in both functionals, even when the forces that it exerts on the atoms were artificially increased. So the trapping energy is given as 0. A large polaron, wider than the cell, isn't ruled out."]}, "run_times": {"this_property": ["Our DFT code, r²SCAN single point (20 atoms, 20 k-points): 16 s on 4 vCPUs (AMD EPYC).", "Our DFT code, r²SCAN single point (20 atoms, 84 k-points): 13 s on 16 vCPUs (AMD EPYC).", "Our DFT code, r²SCAN single point with band energies, 3 runs (20 atoms, 20 k-points): from 10 s (bands at 41 k-points) to 18 s (bands at 59 k-points) on 16 vCPUs (AMD EPYC), summing to 44 s.", "Our DFT code, r²SCAN DFPT Γ-point phonons, permittivity and Born charges with their ground state (20 atoms, 40 k-points, 240-point k-mesh for the density and further k-points of its own for the field's response): 8.1 min on 16 vCPUs (AMD EPYC).", "Our DFT code, r²SCAN DFPT Γ-point phonons with their ground state (20 atoms, 162 k-points): 3.9 min on 16 vCPUs (AMD EPYC)."]}}